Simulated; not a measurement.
{"formula": "BaLa4Si3O13", "space_group": "P6_3", "property": "band gap under pressure", "method": {"name": "r²SCAN, from cells of slightly less and more volume with the shape and atoms relaxed, at 0 K", "program": "dft", "known_error": "In our tests of r²SCAN on nine mostly stiff crystals without moments, the gap's dE/d ln V was on average 1.0 eV from the measured one and its dE/dP 7 meV per GPa, though a soft crystal's error per GPa can be many times that."}, "notes": ["The remaining notes are on the crystal's structure and ground state.", "The gap in r²SCAN is typically 20 to 30% too narrow, by our tests."], "values": {"gap_slope_with_pressure_meV_per_GPa": 43.4, "gap_slope_with_log_volume_eV": -5.26, "least_direct_gap_slope_with_log_volume_eV": -5.26, "hydrostatic_bulk_modulus_GPa": 121}, "structure": {"cell": {"a": 9.77, "c": 7.351}, "sites": [["Ba", "2b", "1/3", "2/3", 0.0004], ["La", "2b", "1/3", "2/3", 0.4985], ["La", "6c", 0.0113, 0.2422, 0.753], ["Si", "6c", 0.0267, 0.3941, 0.2489], ["O", "2a", 0, 0, 0.2411], ["O", "6c", 0.0771, 0.3275, 0.4265], ["O", "6c", 0.0962, 0.3453, 0.0733], ["O", "6c", 0.1129, 0.5858, 0.2716], ["O", "6c", 0.1639, 0.6884, 0.7281]], "relaxed_in": "r²SCAN", "starting_structure": "a guess, made by putting other elements into another crystal's structure, and relaxing or resizing it with learned potentials"}, "ground_state": {"method": "r²SCAN", "program": "dft", "energy_above_hull_meV_per_atom": 0, "band_gap_eV": 5.17, "magnetic_order": "none"}, "notes_on_the_results": {"notes": ["With 2% less and more volume (steps of 0.02 in ln V), and the shape and atoms relaxed, the pressure changes by +2.55 and −2.30 GPa, which is a bulk modulus of 121 GPa. Each 1% of volume changes a by 0.34% and c by 0.31%.", "The r²SCAN gap changes by +106 meV when squeezed and by −104 meV when stretched, so dE/d ln V is −5.26 eV and dE/dP is 43.4 meV per GPa.", "The gap stays direct, so the least direct gap has nearly the same slope."]}, "run_times": {"this_property": ["r²SCAN relaxation in a fixed cell, 5 runs (42 atoms, 80 k-points): from 20 s (4 steps) to 75 s (6 steps) on 16 vCPUs, summing to 3.4 min.", "r²SCAN single point with band energies, 3 runs (42 atoms, bands at 21 k-points): from 12 s (3×3×3 k-mesh) to 13 s (36 k-points) on 16 vCPUs (AMD EPYC), summing to 37 s.", "Together these used 65 vCPU-minutes."]}}